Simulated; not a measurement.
{"material": "Ba₀.₅Sr₀.₅TiO₃/PbSn₀.₅Ti₀.₅O₃ on SrTiO₃(001)", "family": "junctions of perovskite oxides", "design": {"substrate": "SrTiO3", "face": "001", "first": "Ba0.5Sr0.5TiO3", "second": "PbSn0.5Ti0.5O3"}, "junction": "Ba₀.₅Sr₀.₅TiO₃/PbSn₀.₅Ti₀.₅O₃ on SrTiO₃(001)", "structure": "perovskite", "substrate": "SrTiO₃", "face": "(001)", "method": {"program": "dft", "version": "0.2.0 for most permittivities and relaxations of superlattices", "settings": "PAW at 520 eV. Each layer is relaxed in r²SCAN as a strained bulk crystal. Its band edges are those of a dielectric-dependent hybrid, which is PBE0 with its share of exact exchange set once to the inverse of the layer's electronic permittivity in r²SCAN. r²SCAN adds the shifts from a finer k-mesh and from spin–orbit coupling. The potentials at the atoms of an r²SCAN superlattice line up the two layers, whose middles are held while the interfaces relax, and the barriers are the mean of its two interfaces'."}, "check_against_measurements": {"summary": "The barrier for holes was compared with five measured junctions (Schafranek et al., 2011; Treske et al., 2015; Baniecki et al., 2017; Kim et al., 2019; Hoffmann et al., 2026), which are too few for a verdict. Two of the five are photoemission values that their authors think 0.3 and 0.4 eV too small, and two more junctions were left out since laboratories disagree. Its mean error was 0.58 eV in a value, more than the measured values' mean size of 0.34 eV, and 0.43 eV in a change between two junctions, which beats predicting no change (0.73 eV) only through one of the five. Two barriers calculated as 1.1 eV were measured as 0.16 and 0.30 eV, and one calculated as −0.54 eV as 0.15 eV. HSE06, which hadn't been chosen beforehand, did better on the same five, with 0.37 eV in a value and 0.16 eV in a change. The barrier for electrons did worse than predicting no change, with a mean error of 1.2 eV on six junctions, whose values were derived from valence offsets and gaps, or from tunnelling fits that their authors call underestimates (Kim et al., 2017 and 2019; Cho et al., 2021). Alloys and the gaps are unchecked.", "properties": {"barrier for holes": {"bar": "missed, with too few cases, an error in a change of 0.43 eV, against a bar of 0.35 and 0.73 for predicting no change, and an error in a value of 0.58 eV, against a bar of 0.17", "least_change_taken_as_resolved": "0.75 eV"}}, "failed": {"barrier for electrons": "an error in a change of 0.83 eV, against a bar of 0.13 and 0.27 for predicting no change"}}, "warnings": "An alloy is one small ordered cell, the interfaces are undoped, and the atoms don't vibrate. Whether a layer could be grown, or would relax its strain, separate or take another structure, is untested. Each bulk layer keeps a centre of inversion, so a ferroelectric is calculated unpolarised. The superlattice's free planes can polarise. In five junctions with a titanate, barring their moves in the plane changed the r²SCAN line-up by up to 0.05 eV. Relaxed in the DFT code's r²SCAN, eleven alloys' lattice constants lay from 0.1% below to 0.8% above the interpolated ones, so an alloy's strains can be out by that much. Two B cations in equal amounts are in rock-salt order, whose gap may be far from a random alloy's. The layers share an AO plane at one interface and a BO₂ plane at the other, and the barriers are the mean of the two. Those planes leave no charge even where the cations' valences differ, so any electron gas is left out.", "definitions": "The barrier for electrons is the second layer's conduction edge less the first's, and that for holes is the first's valence edge less the second's. Of the four methods, the last is the result, and the only one that the check against measurements speaks of. The substrate only sets the lattice in the plane. Strain is positive under tension, against a lattice that in an alloy is interpolated linearly between calculated ones.", "barriers_from_the_first_layer_into_the_second_eV": {"r²SCAN": {"electrons": 0.78, "holes": -0.369}, "HSE06": {"electrons": 0.617, "holes": -0.628}, "dielectric-dependent hybrid": {"electrons": 0.591, "holes": -0.62}, "that hybrid with spin–orbit coupling": {"electrons": 0.388, "holes": -0.611}}, "calculated_alignment": "staggered (type II)", "layers": [{"material": "Ba₀.₅Sr₀.₅TiO₃", "is_an_ordered_model_of_an_alloy": true, "strains_along_the_cell_vectors_in_the_plane_percent": [-1.11, -1.11], "principal_strains_in_the_plane_percent": [-1.11, -1.11], "strain_along_the_growth_percent": 0.75, "mean_bonds_A": {"Ti–O": 1.965}, "mean_B_O_B_angles_degrees": {"in the plane": 178.3, "across the plane": 180.0}, "electronic_permittivity_r2scan": 5.83, "share_of_exact_exchange": 0.172, "orbitals_of_the_edges_r2scan": {"valence": {"O 2p": 0.999}, "conduction": {"Ti 3d": 1.0}}, "gap_eV": {"r²SCAN": 2.208, "HSE06": 3.28, "dielectric-dependent hybrid": 3.312, "that hybrid with spin–orbit coupling": 3.3}, "structure_before_relaxing_A": {"symbols": ["O", "O", "O", "O", "O", "O", "O", "O", "O", "O", "O", "O", "Ti", "Ti", "Ti", "Ti", "Ba", "Sr", "Ba", "Sr"], "cell": [[5.524, 0.0, 0.0], [0.0, 5.524, 0.0], [0.0, 0.0, 7.953082]], "positions": [[1.2429, 1.5191, -0.198822], [4.0049, 1.2429, 0.198822], [1.5191, 4.2811, -0.198822], [4.2811, 4.0049, 0.198822], [0.276207, 0.0, 1.98827], [2.485793, 2.762, 1.98827], [1.2429, 1.5191, 4.175363], [4.0049, 1.2429, 3.777719], [1.5191, 4.2811, 4.175363], [4.2811, 4.0049, 3.777719], [-0.276207, 0.0, 5.964811], [3.038207, 2.762, 5.964811], [0.0, 0.0, 0.0], [2.762, 2.762, 0.0], [0.0, 0.0, 3.976541], [2.762, 2.762, 3.976541], [2.762, 0.0, 1.98827], [0.0, 2.762, 1.98827], [2.762, 0.0, 5.964811], [0.0, 2.762, 5.964811]]}, "structure_after_relaxing_A": {"symbols": ["O", "O", "O", "O", "O", "O", "O", "O", "O", "O", "O", "O", "Ti", "Ti", "Ti", "Ti", "Ba", "Sr", "Ba", "Sr"], "cell": [[5.524, 0.0, 0.0], [0.0, 5.524, 0.0], [0.0, 0.0, 7.959382]], "positions": [[1.359975, 1.402015, 7.959351], [4.16397, 1.401981, 8.1e-05], [1.36003, 4.122019, 7.959301], [4.164025, 4.121985, 3.1e-05], [-1e-05, -0.000132, 1.989845], [2.761975, 2.762056, 1.989845], [1.359975, 1.402015, 3.979722], [4.16397, 1.401981, 3.97961], [1.36003, 4.122019, 3.979772], [4.164025, 4.121985, 3.97966], [5.52401, 0.000132, 5.969536], [2.762025, 2.761944, 5.969536], [0.0, -0.0, 0.0], [2.762, 2.762, 0.0], [0.0, -0.0, 3.979691], [2.762, 2.762, 3.979691], [2.761997, -3e-05, 1.989845], [3.3e-05, 2.76202, 1.989845], [2.762003, 3e-05, 5.969536], [-3.3e-05, 2.76198, 5.969536]]}}, {"material": "PbSn₀.₅Ti₀.₅O₃", "is_an_ordered_model_of_an_alloy": true, "strains_along_the_cell_vectors_in_the_plane_percent": [-2.44, -2.44], "principal_strains_in_the_plane_percent": [-2.44, -2.44], "strain_along_the_growth_percent": 2.69, "mean_bonds_A": {"Sn–O": 2.052, "Ti–O": 1.961}, "mean_B_O_B_angles_degrees": {"in the plane": 160.8, "across the plane": 174.0}, "electronic_permittivity_r2scan": 6.39, "share_of_exact_exchange": 0.157, "orbitals_of_the_edges_r2scan": {"valence": {"O 2p": 0.706, "Pb 6s": 0.281}, "conduction": {"O 2s": 0.202, "O 2p": 0.035, "Sn 5s": 0.097, "Ti 4s": 0.005, "Ti 3d": 0.334, "Pb 6p": 0.324}}, "gap_eV": {"r²SCAN": 2.618, "HSE06": 3.269, "dielectric-dependent hybrid": 3.283, "that hybrid with spin–orbit coupling": 3.077}, "structure_before_relaxing_A": {"symbols": ["O", "O", "O", "O", "O", "O", "O", "O", "O", "O", "O", "O", "Sn", "Ti", "Ti", "Sn", "Pb", "Pb", "Pb", "Pb"], "cell": [[5.524, 0.0, 0.0], [0.0, 5.524, 0.0], [0.0, 0.0, 8.126425]], "positions": [[1.2429, 1.5191, -0.203168], [4.0049, 1.2429, 0.203168], [1.5191, 4.2811, -0.203168], [4.2811, 4.0049, 0.203168], [0.27619, 0.0, 2.031606], [2.48581, 2.762, 2.031606], [1.5191, 1.2429, 4.26638], [4.2811, 1.5191, 3.860045], [1.2429, 4.0049, 4.26638], [4.0049, 4.2811, 3.860045], [-0.27619, 0.0, 6.094819], [3.03819, 2.762, 6.094819], [0.0, 0.0, 0.0], [2.762, 2.762, 0.0], [0.0, 0.0, 4.063213], [2.762, 2.762, 4.063213], [2.762, 0.0, 2.031606], [0.0, 2.762, 2.031606], [2.762, 0.0, 6.094819], [0.0, 2.762, 6.094819]]}, "structure_after_relaxing_A": {"symbols": ["O", "O", "O", "O", "O", "O", "O", "O", "O", "O", "O", "O", "Sn", "Ti", "Ti", "Sn", "Pb", "Pb", "Pb", "Pb"], "cell": [[5.524, 0.0, 0.0], [0.0, 5.524, 0.0], [-0.00013, -0.042769, 8.222446]], "positions": [[1.183617, 1.603491, 8.211099], [3.879224, 1.18643, 0.073801], [1.644646, 4.294801, 8.148644], [4.340254, 3.877739, 0.011347], [0.080358, -0.082265, 2.09527], [2.681577, 2.82288, 2.015953], [1.578189, 1.094354, 4.12257], [4.406711, 1.554185, 4.037422], [1.117159, 3.927045, 4.185024], [3.945682, 4.386876, 4.099876], [5.443512, 0.039495, 6.127175], [2.842294, 2.65835, 6.206493], [0.0, 0.0, -0.0], [2.762, 2.762, 0.0], [-6.5e-05, -0.021385, 4.111223], [2.761935, 2.740615, 4.111223], [2.739573, -0.035572, 2.059799], [0.022362, 2.776188, 2.051424], [2.784297, -0.007197, 6.162647], [-0.022492, 2.705043, 6.171022]]}}], "superlattice": {"thicknesses_A": {"Ba₀.₅Sr₀.₅TiO₃": 21.9, "PbSn₀.₅Ti₀.₅O₃": 26.7}, "atoms_held": [1, 3, 6, 8, 11, 14, 17, 20, 23, 26, 29, 31, 34, 36, 39, 42, 45, 48, 51, 53, 56, 59, 63, 66, 70, 73, 76, 79, 82, 85, 89, 92, 95, 98, 102, 105, 108, 111, 115, 118], "structure_before_relaxing_A": {"symbols": ["O", "O", "O", "O", "O", "O", "O", "O", "O", "O", "O", "O", "O", "O", "O", "O", "O", "O", "O", "O", "O", "O", "O", "O", "O", "O", "O", "O", "O", "O", "O", "O", "O", "Ti", "Ti", "Ti", "Ti", "Ti", "Ti", "Ti", "Ti", "Ti", "Ti", "Ti", "Ba", "Ba", "Ba", "Sr", "Sr", "Sr", "Ba", "Ba", "Sr", "Sr", "Sr", "O", "O", "O", "O", "O", "O", "O", "O", "O", "O", "O", "O", "O", "O", "O", "O", "O", "O", "O", "O", "O", "O", "O", "O", "O", "O", "O", "O", "O", "O", "O", "O", "O", "O", "O", "O", "O", "O", "O", "Sn", "Sn", "Sn", "Ti", "Ti", "Ti", "Ti", "Ti", "Ti", "Ti", "Sn", "Sn", "Sn", "Pb", "Pb", "Pb", "Pb", "Pb", "Pb", "Pb", "Pb", "Pb", "Pb", "Pb", "Pb", "Pb"], "cell": [[5.524, 0.0, 0.0], [0.0, 5.524, 0.0], [-0.000422, -0.138999, 48.61125]], "positions": [[1.359552, 1.263016, 48.611219], [1.359975, 1.402015, 7.959351], [1.359975, 1.402015, 15.918733], [4.16397, 1.401981, 7.959463], [4.16397, 1.401981, 15.918845], [1.359608, 3.98302, 48.611169], [1.36003, 4.122019, 7.959301], [1.36003, 4.122019, 15.918683], [4.164025, 4.121985, 7.959413], [4.164025, 4.121985, 15.918795], [-1e-05, -0.000132, 1.989845], [-1e-05, -0.000132, 9.949227], [-1e-05, -0.000132, 17.908609], [2.761975, 2.762056, 1.989845], [2.761975, 2.762056, 9.949227], [2.761975, 2.762056, 17.908609], [1.359975, 1.402015, 3.979722], [1.359975, 1.402015, 11.939104], [1.359975, 1.402015, 19.898486], [4.16397, 1.401981, 3.97961], [4.16397, 1.401981, 11.938992], [4.16397, 1.401981, 19.898374], [1.36003, 4.122019, 3.979772], [1.36003, 4.122019, 11.939154], [1.36003, 4.122019, 19.898536], [4.164025, 4.121985, 3.97966], [4.164025, 4.121985, 11.939042], [4.164025, 4.121985, 19.898424], [1e-05, 0.000132, 5.969536], [1e-05, 0.000132, 13.928918], [2.762025, 2.761944, 5.969536], [2.762025, 2.761944, 13.928918], [2.762025, 2.761944, 21.8883], [0.0, 0.0, 0.0], [0.0, 0.0, 7.959382], [0.0, 0.0, 15.918764], [2.762, 2.762, 7.959382], [2.762, 2.762, 15.918764], [0.0, 0.0, 3.979691], [0.0, 0.0, 11.939073], [0.0, 0.0, 19.898455], [2.762, 2.762, 3.979691], [2.762, 2.762, 11.939073], [2.762, 2.762, 19.898455], [2.761997, -3e-05, 1.989845], [2.761997, -3e-05, 9.949227], [2.761997, -3e-05, 17.908609], [3.3e-05, 2.76202, 1.989845], [3.3e-05, 2.76202, 9.949227], [3.3e-05, 2.76202, 17.908609], [2.762003, 3e-05, 5.969536], [2.762003, 3e-05, 13.928918], [-3.3e-05, 2.76198, 5.969536], [-3.3e-05, 2.76198, 13.928918], [-3.3e-05, 2.76198, 21.8883], [1.183714, 1.635568, 23.932565], [1.183584, 1.592799, 32.155011], [1.183454, 1.55003, 40.377457], [3.879191, 1.175738, 24.017713], [3.879061, 1.132969, 32.240159], [3.878931, 1.0902, 40.462605], [3.879224, 1.18643, 0.073801], [1.644743, 4.326878, 23.87011], [1.644613, 4.284109, 32.092556], [1.644483, 4.24134, 40.315002], [4.340221, 3.867047, 23.955259], [4.340091, 3.824278, 32.177705], [4.339961, 3.781509, 40.400151], [4.340254, 3.877739, 0.011347], [0.080325, 5.431043, 26.039182], [0.080195, 5.388274, 34.261628], [0.080065, 5.345505, 42.484074], [2.681544, 2.812188, 25.959865], [2.681414, 2.769419, 34.182311], [2.681284, 2.72665, 42.404757], [1.578156, 1.083662, 28.066482], [1.578026, 1.040893, 36.288928], [1.577896, 0.998124, 44.511374], [4.406678, 1.543493, 27.981334], [4.406548, 1.500724, 36.20378], [4.406418, 1.457955, 44.426226], [1.117126, 3.916353, 28.128936], [1.116996, 3.873584, 36.351382], [1.116866, 3.830815, 44.573828], [3.945649, 4.376184, 28.043788], [3.945519, 4.333415, 36.266234], [3.945389, 4.290646, 44.48868], [5.443609, 0.071572, 21.848641], [5.443479, 0.028803, 30.071087], [5.443349, -0.013966, 38.293533], [5.443219, -0.056735, 46.515979], [2.842261, 2.647658, 30.150405], [2.842131, 2.604889, 38.372851], [2.842001, 2.56212, 46.595297], [-3.3e-05, -0.010692, 23.943912], [-0.000163, -0.053461, 32.166358], [-0.000293, -0.09623, 40.388804], [2.761967, 2.751308, 23.943912], [2.761837, 2.708539, 32.166358], [2.761707, 2.66577, 40.388804], [2.762, 2.762, 0.0], [-9.8e-05, -0.032077, 28.055135], [-0.000228, -0.074846, 36.277581], [-0.000358, -0.117615, 44.500027], [2.761902, 2.729923, 28.055135], [2.761772, 2.687154, 36.277581], [2.761642, 2.644385, 44.500027], [2.73954, -0.046264, 26.003711], [2.73941, -0.089033, 34.226157], [2.73928, 5.392198, 42.448603], [0.022329, 2.765496, 25.995336], [0.022199, 2.722727, 34.217782], [0.022069, 2.679958, 42.440228], [2.784394, 0.02488, 21.884113], [2.784264, -0.017889, 30.106559], [2.784134, -0.060658, 38.329005], [2.784004, -0.103427, 46.551451], [5.501475, 2.694351, 30.114934], [5.501345, 2.651582, 38.33738], [5.501215, 2.608813, 46.559826]]}, "structure_after_relaxing_A": {"symbols": ["O", "O", "O", "O", "O", "O", "O", "O", "O", "O", "O", "O", "O", "O", "O", "O", "O", "O", "O", "O", "O", "O", "O", "O", "O", "O", "O", "O", "O", "O", "O", "O", "O", "Ti", "Ti", "Ti", "Ti", "Ti", "Ti", "Ti", "Ti", "Ti", "Ti", "Ti", "Ba", "Ba", "Ba", "Sr", "Sr", "Sr", "Ba", "Ba", "Sr", "Sr", "Sr", "O", "O", "O", "O", "O", "O", "O", "O", "O", "O", "O", "O", "O", "O", "O", "O", "O", "O", "O", "O", "O", "O", "O", "O", "O", "O", "O", "O", "O", "O", "O", "O", "O", "O", "O", "O", "O", "O", "O", "Sn", "Sn", "Sn", "Ti", "Ti", "Ti", "Ti", "Ti", "Ti", "Ti", "Sn", "Sn", "Sn", "Pb", "Pb", "Pb", "Pb", "Pb", "Pb", "Pb", "Pb", "Pb", "Pb", "Pb", "Pb", "Pb"], "cell": [[5.524, 0.0, 0.0], [0.0, 5.524, 0.0], [-0.000422, -0.138999, 48.61125]], "positions": [[1.358906, 1.221178, 48.607719], [1.359975, 1.402015, 7.959351], [1.333844, 1.401686, 15.920897], [4.16397, 1.401981, 7.959463], [4.140973, 1.399787, 15.928599], [1.368557, 3.957096, 48.585807], [1.36003, 4.122019, 7.959301], [1.337102, 4.124249, 15.916178], [4.164025, 4.121985, 7.959413], [4.143225, 4.121185, 15.923985], [0.001205, -0.024488, 1.977931], [-1e-05, -0.000132, 9.949227], [-0.000311, -0.011391, 17.91914], [2.758394, 2.759323, 1.963519], [2.761975, 2.762056, 9.949227], [2.732341, 2.765755, 17.909584], [1.363182, 1.380452, 3.967657], [1.359975, 1.402015, 11.939104], [1.34782, 1.37818, 19.909935], [4.164598, 1.381227, 3.964948], [4.16397, 1.401981, 11.938992], [4.150868, 1.413584, 19.880234], [1.361868, 4.096279, 3.971175], [1.36003, 4.122019, 11.939154], [1.311203, 4.091754, 19.921543], [4.16283, 4.098255, 3.969519], [4.164025, 4.121985, 11.939042], [4.112921, 4.13058, 19.901995], [-0.000748, -0.007094, 5.965086], [1e-05, 0.000132, 13.928918], [2.762617, 2.758123, 5.96098], [2.762025, 2.761944, 13.928918], [2.783936, 2.710853, 21.908514], [-0.006251, 0.087639, -0.047384], [0.0, 0.0, 7.959382], [0.037261, -0.000988, 15.915978], [2.762, 2.762, 7.959382], [2.800406, 2.762628, 15.932429], [-0.00532, 0.047409, 3.95492], [0.0, -0.0, 11.939073], [0.056839, 0.012827, 19.897048], [2.756655, 2.805029, 3.979353], [2.762, 2.762, 11.939073], [2.817069, 2.778105, 19.924558], [2.758063, 0.019277, 1.970924], [2.761997, -3e-05, 9.949227], [2.778014, 0.003341, 17.920931], [-0.000183, 2.804511, 1.981901], [3.3e-05, 2.76202, 9.949227], [0.028719, 2.764829, 17.902026], [2.760609, 0.007488, 5.963681], [2.762003, 3e-05, 13.928918], [-0.001714, 2.777192, 5.965881], [-3.3e-05, 2.76198, 13.928918], [0.032836, 2.774886, 21.83332], [1.163466, 1.653597, 23.896021], [1.183584, 1.592799, 32.155011], [1.182439, 1.549529, 40.384604], [3.863914, 1.161007, 23.961449], [3.879061, 1.132969, 32.240159], [3.87198, 1.080761, 40.458258], [4.136922, 1.339113, 0.0019], [1.648267, 4.328828, 23.858142], [1.644613, 4.284109, 32.092556], [1.643978, 4.236833, 40.334427], [4.353823, 3.848013, 23.910754], [4.340091, 3.824278, 32.177705], [4.341447, 3.776457, 40.407207], [4.172679, 4.077982, -0.007322], [0.062406, 5.439071, 26.027], [0.080195, 5.388274, 34.261628], [0.071826, 5.340151, 42.499077], [2.693175, 2.799571, 25.947894], [2.681414, 2.769419, 34.182311], [2.696538, 2.698757, 42.421415], [1.584073, 1.078327, 28.054526], [1.578026, 1.040893, 36.288928], [1.60171, 0.965101, 44.532879], [4.413464, 1.547056, 27.98384], [4.406548, 1.500724, 36.20378], [4.406336, 1.435962, 44.487156], [1.115114, 3.91502, 28.110865], [1.116996, 3.873584, 36.351382], [1.100606, 3.798447, 44.565543], [3.941947, 4.382934, 28.040083], [3.945519, 4.333415, 36.266234], [3.950468, 4.281249, 44.528491], [5.43054, 0.013374, 21.869763], [5.454811, 0.022506, 30.067183], [5.443349, -0.013966, 38.293533], [5.525475, -0.167021, 46.565933], [2.836864, 2.651042, 30.143283], [2.842131, 2.604889, 38.372851], [2.761537, 2.5317, 46.600622], [0.004668, -0.007942, 23.944013], [-0.000163, -0.053461, 32.166358], [-0.000566, -0.095917, 40.398357], [2.764221, 2.75875, 23.907522], [2.761837, 2.708539, 32.166358], [2.763533, 2.661649, 40.3945], [2.767857, 2.836535, -0.006347], [-0.000411, -0.03052, 28.055575], [-0.000228, -0.074846, 36.277581], [-0.007285, -0.105087, 44.533248], [2.764188, 2.730479, 28.042884], [2.761772, 2.687154, 36.277581], [2.763811, 2.644806, 44.516224], [2.748771, -0.040779, 25.99919], [2.73941, -0.089033, 34.226157], [2.741105, 5.39991, 42.461968], [0.030453, 2.765268, 25.968983], [0.022199, 2.722727, 34.217782], [0.025825, 2.700925, 42.462454], [2.837246, 0.045076, 21.888452], [2.778795, -0.016867, 30.102731], [2.784134, -0.060658, 38.329005], [2.739893, -0.012824, 46.583904], [5.503808, 2.700096, 30.108782], [5.501345, 2.651582, 38.33738], [5.545838, 2.771872, 46.628412]]}}, "run_times": ["r²SCAN relaxation of a strained layer in the DFT code, 4 runs (20 atoms): 21 to 63 s each on 16 vCPUs (AMD EPYC, Intel Xeon).", "r²SCAN bands and permittivity of a strained layer in the DFT code, 2 runs (20 atoms): 92 to 145 s each on 16 vCPUs (AMD EPYC, Intel Xeon).", "r²SCAN, HSE06, dielectric-dependent hybrid and spin–orbit levels of a strained layer in the DFT code, 2 runs (20 atoms): 88 to 160 s each on 16 vCPUs (AMD EPYC).", "r²SCAN relaxation of the superlattice (120 atoms): 313 s on 16 vCPUs (AMD EPYC)."]}